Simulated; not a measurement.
{"material": "Fd-3m PrMg₂(100) on Pm-3m HfIr₃(100)", "family": "joints between two conductors", "design": {"substrate": "HfIr3", "film": "PrMg2", "fit": 1}, "method": "One abrupt interface between two stoichiometric slabs in vacuum, at 0 K, with the film strained to the substrate. Indices are on the axes of each space group's standard setting. Each crystal was relaxed beforehand in r²SCAN+rVV10 in VASP. The learned potential PET-MAD ranked its faces and endings, and with D3 chose the arrangement, and but for magnetic metals and some other magnets set the film's thinning and inner displacements and each slab's far face, which DFT holds as they are. r²SCAN+rVV10 in our DFT code (PAW, 480 eV, dipole correction) relaxed up to 6 Å on each side of the interface, and the same atoms of each slab alone, for up to three pairs of endings. The values are those of the pair with the highest work of separation less the cost of its two cuts, which is the potential's less what the bare slabs gain in DFT.", "check_against_measurements": {"summary": "The works were compared with published values for 30 pairs. The 6 pairs of solid elements, whose values rest on estimated surface energies, were 0.27 J/m² off (root mean square), but the 24 of a metal on a carbide, nitride or boride, mostly measured as liquid drops and then raised by 28% (the median by which the solid metals' calculated surface energies exceed their liquids' measured surface tensions), were 1.3 J/m² too high on average, and their differences hardly beat predicting none (1.15 against 1.26 J/m²). The work functions of 41 faces, nearly all of elements, were 0.31 eV off, and 0.11 eV too low on average. Works between other compounds, and the distance, are unchecked. About a fifth of the library was added after this comparison: most of its magnets, ordered alloys and semimetals, every crystal of over 24 atoms, and those with Pr, Nd or a noble gas.", "properties": {"work of separation": {"bar": "missed, with an error in a change of 1.18 J/m², against a bar of 0.45 and 1.44 for predicting no change", "least_change_taken_as_resolved": "1.45 J/m²"}, "contact potential": {"bar": "missed, with an error in a change of 0.41 eV, against a bar of 0.30 and 0.82 for predicting no change", "least_change_taken_as_resolved": "0.45 eV"}}}, "warnings": ["The 4f electrons of Pr are held in the core, as for a trivalent atom, by pslibrary's PAW files with an added f projector that was set by agreement with VASP.", "Nothing tests how far the two crystals would react in time, or whether this interface could be grown. Other faces, endings or oxygen contents can give very different values."], "substrate": {"formula": "HfIr3", "space_group": "Pm-3m", "lattice_lengths_A": [3.926, 3.926, 3.926], "face": "(100)", "cells_in_the_ending": 1, "outer_planes_before_relaxing": "Ir₂, HfIr at 2.0 Å", "on_the_relaxed_bare_face": "each element's outermost atom lies at a depth of 0.0 Å for Ir and 1.9 Å for Hf", "bare_work_function_eV": 5.14}, "film": {"formula": "PrMg2", "space_group": "Fd-3m", "lattice_lengths_A": [8.689, 8.689, 8.689], "face": "(100)", "cells_in_the_ending": 1, "outer_planes_before_relaxing": "Pr, Mg₂ at 1.1 Å, Pr at 2.2 Å", "on_the_relaxed_bare_face": "each element's outermost atom lies at a depth of 0.0 Å for Pr and 0.7 Å for Mg", "note": "The lattice lengths are the unstrained crystal's, and the bare levels the strained film's.", "bare_work_function_eV": 3.08}, "fit": "2 cells of PrMg₂(100) on 5 of HfIr₃(100), with [010] along [012], in 77.1 Å² and 96 atoms; the film is strained by +1.0% and +1.0% in the plane and −0.5% along its normal", "values": {"work_of_separation_J_per_m2": 4.03, "shortest_distance_across_A": 2.64, "contact_potential_eV": -2.06}, "standard_errors": {"work_of_separation_J_per_m2": 0.04, "contact_potential_eV": 0.09, "shortest_distance_across_A": 0.05}, "definitions": {"work_of_separation_J_per_m2": "The energy to part the interface into two relaxed slabs, with the film still strained.", "shortest_distance_across_A": "The shortest distance between an atom of the substrate and one of the film.", "contact_potential_eV": "The film's work function less the substrate's, on the bare faces that join.", "standard_errors": "Rough allowances for tied endings, a field in a slab, charge in r²SCAN's bands or a semimetal's gap on the k-mesh. They aren't statistical, and leave out the method's own error."}, "search": ["the learned potential PET-MAD, with D3's dispersion, relaxed 48 placings of 6 pairs of endings, and has a work of separation of 4.17 J/m² for this one", "HfIr₃ ends, before relaxing and in one cell of its face, in Ir₂, HfIr at 2.0 Å", "PrMg₂ ends, before relaxing and in one cell of its face, in Pr, Mg₂ at 1.1 Å, Pr at 2.2 Å", "the potential has no spin, and was given La in place of Pr"], "other_endings": ["in the same DFT with PrMg₂ ending in Mg, Pr at 1.1 Å, Mg₂ at 2.2 Å (the cut goes through a plane of Mg₂, and leaves it partly filled, with Mg), which ranks 0.06 J/m² behind: contact potential −1.87 eV and work of separation 4.11 J/m², with a bare work function of 3.26 eV for PrMg₂ and Mg–Ir nearest across (its joined cell's furthest atom, of Mg, moved 2.84 Å; less sure, for a rearranged joined cell and a slab that may have changed form)", "in the same DFT with PrMg₂ ending in Mg₂, Pr at 1.1 Å, Mg₂ at 2.2 Å, which ranks 0.40 J/m² behind: contact potential −1.62 eV and work of separation 3.71 J/m², with a bare work function of 3.52 eV for PrMg₂ and Mg–Ir nearest across (its joined cell's furthest atom, of Mg, moved 0.54 Å)", "another pair of endings ties with the first, in this ranking or in the potential's alone, so its values could have come first"], "bonding": "shortest distance across 2.64 Å (Mg–Ir, the film's atom first); contacts within 1.17 times their covalent radii and 0.7 Å of both atoms' shortest: Mg–Ir 18.2 per nm² at 2.64–3.29 Å, Pr–Ir 15.6 per nm² at 2.69–3.21 Å", "structure": {"cell_A": [[3.926, 7.852, 0.0], [-7.852, 3.926, 0.0], [0.0, 0.0, 35.84]], "symbols": "Hf Ir Ir Ir Hf Ir Ir Ir Hf Ir Ir Ir Hf Ir Ir Ir Hf Ir Ir Ir Hf Ir Ir Ir Hf Ir Ir Ir Hf Ir Ir Ir Hf Ir Ir Ir Hf Ir Ir Ir Hf Ir Ir Ir Hf Ir Ir Ir Hf Ir Ir Ir Hf Ir Ir Ir Hf Ir Ir Ir Mg Mg Pr Mg Mg Pr Mg Mg Pr Mg Mg Pr Mg Mg Pr Mg Mg Pr Mg Mg Pr Mg Mg Pr Mg Mg Pr Mg Mg Pr Mg Mg Pr Mg Mg Pr", "substrate_atoms": 60, "positions_from_the_learned_potential_A": [[-3.92, 3.92, 6.57], [-1.96, 5.88, 6.58], [-3.92, 5.89, 8.49], [-1.96, 3.93, 8.49], [-3.93, 3.93, 10.5], [-1.96, 5.89, 10.46], [-3.92, 5.89, 12.44], [-1.96, 3.93, 12.44], [-3.94, 3.93, 14.39], [-1.97, 5.89, 14.42], [-3.94, 5.93, 16.35], [-2.08, 3.95, 16.42], [-3.92, 7.85, 6.57], [-1.96, 9.81, 6.58], [-3.92, 9.81, 8.49], [-1.96, 7.85, 8.49], [-3.93, 7.85, 10.5], [-1.96, 9.81, 10.46], [-3.92, 9.81, 12.44], [-1.96, 7.85, 12.44], [-3.9, 7.87, 14.38], [-1.94, 9.81, 14.48], [-3.99, 9.86, 16.4], [-1.99, 7.8, 16.4], [-3.92, 11.78, 6.57], [-5.89, 5.88, 6.58], [0.0, 1.96, 8.49], [-5.89, 3.93, 8.49], [3.92, 7.85, 10.5], [-5.89, 5.89, 10.46], [0.0, 1.97, 12.44], [-5.88, 3.92, 12.44], [-3.93, 11.77, 14.36], [-5.88, 5.9, 14.4], [-0.01, 1.9, 16.32], [-5.93, 4.0, 16.34], [0.0, 3.92, 6.57], [1.97, 5.88, 6.58], [0.0, 5.89, 8.49], [-5.89, 7.85, 8.49], [-0.0, 3.93, 10.5], [1.96, 5.89, 10.46], [-0.0, 5.88, 12.44], [1.96, 3.92, 12.45], [-0.03, 3.93, 14.43], [1.95, 5.88, 14.41], [-0.01, 5.94, 16.33], [-5.83, 7.85, 16.32], [0.0, 7.85, 6.57], [-1.96, 1.96, 6.58], [0.0, 9.81, 8.49], [1.96, 7.85, 8.49], [-0.0, 7.85, 10.5], [-1.96, 1.96, 10.46], [-3.93, 1.97, 12.44], [1.96, 7.85, 12.43], [-0.01, 7.85, 14.37], [-1.95, 1.97, 14.4], [-3.74, 1.92, 16.41], [1.97, 7.83, 16.31], [-0.28, 5.19, 29.27], [0.69, 2.27, 29.27], [-2.74, 2.75, 28.24], [0.71, 7.17, 27.22], [-2.27, 6.17, 27.22], [0.2, 3.73, 26.26], [-2.25, 1.27, 25.06], [-3.23, 4.22, 25.06], [-0.78, 6.67, 23.99], [-1.27, 3.24, 22.91], [1.68, 4.22, 22.9], [-3.74, 5.71, 21.78], [-0.34, 5.32, 20.95], [0.71, 2.18, 20.89], [-2.64, 2.67, 19.3], [0.57, 7.35, 18.46], [-2.23, 6.04, 18.42], [0.08, 3.85, 18.19], [-6.17, 3.23, 29.27], [-1.27, 8.16, 29.27], [-4.7, 8.64, 28.24], [-5.18, 5.21, 27.22], [-0.31, 0.29, 27.22], [-1.76, 9.62, 26.26], [-4.21, 7.16, 25.06], [2.66, 6.18, 25.06], [-6.66, 4.71, 23.99], [-3.23, 9.13, 22.91], [-4.21, 2.26, 22.9], [2.17, 7.63, 21.76], [-6.22, 3.35, 20.95], [-1.25, 8.08, 20.88], [-4.5, 8.52, 18.84], [-5.29, 5.34, 18.53], [-0.27, 0.18, 18.33], [-1.69, 9.84, 18.2]], "relaxed_positions_A": [[-3.92, 3.92, 6.57], [-1.96, 5.88, 6.58], [-3.92, 5.89, 8.49], [-1.96, 3.93, 8.49], [-3.93, 3.93, 10.5], [-1.96, 5.89, 10.46], [-3.93, 5.89, 12.44], [-1.96, 3.93, 12.44], [-3.93, 3.92, 14.39], [-1.97, 5.87, 14.42], [-3.95, 5.93, 16.33], [-2.06, 3.95, 16.41], [-3.92, 7.85, 6.57], [-1.96, 9.81, 6.58], [-3.92, 9.81, 8.49], [-1.96, 7.85, 8.49], [-3.93, 7.85, 10.5], [-1.96, 9.81, 10.46], [-3.92, 9.81, 12.44], [-1.97, 7.85, 12.44], [-3.91, 7.87, 14.37], [-1.96, 9.81, 14.51], [-4.03, 9.86, 16.4], [-1.97, 7.79, 16.36], [-3.92, 11.78, 6.57], [-5.89, 5.88, 6.58], [0.0, 1.96, 8.49], [-5.89, 3.93, 8.49], [3.92, 7.85, 10.5], [-5.89, 5.89, 10.46], [-0.0, 1.97, 12.43], [-5.88, 3.92, 12.43], [-3.93, 11.76, 14.32], [-5.88, 5.9, 14.4], [-0.01, 1.89, 16.3], [-5.94, 3.99, 16.33], [0.0, 3.92, 6.57], [1.97, 5.88, 6.58], [0.0, 5.89, 8.49], [-5.89, 7.85, 8.49], [-0.0, 3.93, 10.5], [1.96, 5.89, 10.46], [-0.0, 5.89, 12.44], [1.96, 3.92, 12.44], [-0.02, 3.93, 14.42], [1.94, 5.88, 14.42], [-0.01, 5.94, 16.31], [-5.8, 7.84, 16.34], [0.0, 7.85, 6.57], [-1.96, 1.96, 6.58], [0.0, 9.81, 8.49], [1.96, 7.85, 8.49], [-0.0, 7.85, 10.5], [-1.96, 1.96, 10.46], [-3.94, 1.96, 12.44], [1.96, 7.85, 12.43], [-0.01, 7.86, 14.35], [-1.94, 1.97, 14.41], [-3.72, 1.92, 16.44], [1.97, 7.83, 16.3], [-0.37, 5.18, 29.36], [0.6, 2.26, 29.37], [-2.82, 2.74, 28.34], [0.63, 7.16, 27.32], [-2.35, 6.17, 27.32], [0.12, 3.72, 26.35], [-2.33, 1.27, 25.16], [-3.31, 4.21, 25.16], [-0.86, 6.67, 24.08], [-1.35, 3.23, 23.0], [1.59, 4.21, 23.0], [-3.82, 5.7, 21.79], [-0.45, 5.3, 21.04], [0.65, 2.19, 20.96], [-2.71, 2.71, 19.3], [0.52, 7.37, 18.46], [-2.26, 6.05, 18.42], [0.09, 3.87, 18.27], [-6.26, 3.22, 29.36], [-1.36, 8.15, 29.37], [-4.79, 8.63, 28.34], [-5.26, 5.2, 27.32], [-0.39, 0.28, 27.32], [-1.85, 9.61, 26.35], [-4.3, 7.16, 25.16], [2.58, 6.17, 25.16], [-6.75, 4.71, 24.08], [-3.32, 9.12, 23.0], [-4.3, 2.25, 23.0], [2.08, 7.62, 21.85], [-6.3, 3.35, 21.03], [-1.31, 8.07, 20.96], [-4.56, 8.51, 18.98], [-5.32, 5.34, 18.54], [-0.29, 0.19, 18.35], [-1.76, 9.82, 18.28]], "largest_force_eV_per_A": 0.055}, "run_times": ["structure search with the learned potential PET-MAD and D3 (96 atoms): 241 s on 16 vCPUs (Intel Xeon).", "r²SCAN+rVV10 relaxation of a slab in our DFT code, 7 runs (36 to 96 atoms): 24 to 333 s each on 16 vCPUs (AMD EPYC, Intel Xeon).", "r²SCAN+rVV10 single point of a slab in our DFT code, 7 runs (36 to 96 atoms): 30 to 486 s each on 16 vCPUs (AMD EPYC, Intel Xeon)."]}